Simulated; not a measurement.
{"formula": "Rb2MnCl4", "space_group": "I4/mmm", "property": "band gap", "method": {"name": "HSE06, without phonons or spin–orbit coupling", "program": "dft", "known_error": "We have no test on such salts of divalent manganese, and in our tests on ten ionic halides without moments, to which it gave 4 to 6 eV, HSE06 was 1.1 to 2.6 eV narrower than the measured band gap."}, "notes": ["Whether the gap is direct is judged in the zone of the magnetic cell, which is twice as large as the crystal's primitive cell and folds its bands.", "Excitations within a partly filled d shell can absorb light far below this gap.", "The remaining notes are on the crystal's structure and ground state.", "r²SCAN+U+rVV10 can choose the wrong magnetic order, or give one to a crystal that really has none."], "caution": "The crystal's structure or ground state is in some doubt; see the notes after the results.", "structure": {"cell": {"a": 5.015, "c": 16.096}, "sites": [["Rb", "4e", 0, 0, 0.3582], ["Mn", "2a", 0, 0, 0], ["Cl", "4c", 0, 0.5, 0], ["Cl", "4e", 0, 0, 0.1576]], "relaxed_in": "r²SCAN+U+rVV10 (U = 1.7 eV on Mn)", "starting_structure": "a measured one from the Crystallography Open Database"}, "values": {"band_gap_eV": 5.4, "gap_type": "indirect", "least_direct_gap_eV": 5.62, "sizes_of_the_largest_moments_within_atomic_spheres_μB": {"Mn": 4.46}}, "measured": ["Measured: ordered moment 4.4 μB (tetragonal, for Mn, 4.2 K)."], "ground_state": {"method": "r²SCAN+U+rVV10", "program": "dft", "energy_above_hull_meV_per_atom": 0, "band_gap_eV": 4.65, "magnetic_order": "antiferromagnetic"}, "notes_on_the_results": {"notes": ["The remaining notes are on the crystal's structure and ground state.", "Only estimates put some other structures of this formula higher, so one may still be lower. They rest on stored DFT results in the DFT code's r²SCAN+U, shifted by a fit to the scale of the DFT code's r²SCAN+U+rVV10. Only the shift depends on structures that a learned potential relaxed."]}, "run_times": {"this_property": ["HSE06 single point with band energies (14 atoms, 3×3×3 k-mesh, bands at 5 k-points, spin-polarised): 33 s on 16 vCPUs (AMD EPYC)."]}}